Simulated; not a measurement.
{"material": "amorphous Ga₆₅In₂₇Zn₈ oxide", "family": "amorphous oxide semiconductors", "design": {"base": "Ga", "second": "Zn", "second_percent": 8, "third": "In", "third_percent": 27, "fourth": null, "fourth_percent": 0}, "nominal_atomic_percent": {"Ga": 26.42, "In": 10.98, "O": 59.35, "Zn": 3.25}, "method": "One cell of this glass, which learned potentials quenched from the melt and DFT then relaxed. One cell's values scatter about the glass's. Springs kept the hot anions from pairing. So fast a quench leaves more disorder than a real glass has, and the composition may really crystallise or unmix. VASP then calculated the cells in r²SCAN+rVV10 at one k-point, without spin. A cell counts as relaxed if no force is over 0.15 eV/Å. A learned potential proposes how the ions follow a strain or a field, and directions in which it slides are pinned. That can leave one cell's modulus a fifth too high. The moduli are Voigt's averages, an upper bound. Neighbours are counted within 1.32 times the cation's usual distance to its three nearest anions, and their means are over the cations. The mean bond length averages each kind of bond's median. The formation energy is from the elements' crystals and molecules, whose runs had their own cutoff and k-meshes, with no correction. The electrons' responses are plain r²SCAN's. ε∞ is from our DFT code, by perturbation theory on a 3×3×3 mesh, with the cells as VASP had relaxed them. The ions' part of κ is VASP's, with Born charges from a finite field at one k-point. The spectrum is VASP's, of independent electrons on a 3×3×3 mesh, with the empty bands raised by HSE06's shift. Tauc's line is fitted where α is 30,000 to 200,000 per cm, and no gap is given where it ends well below the cells' lowest transitions. The index is at 633 nm, from our DFT code's ε∞, with that spectrum's dispersion.", "check_against_measurements": {"summary": "Against measurements on dense films and bulk glasses of oxides and oxynitrides, this method's mean error, and its root-mean-square error in a change, were: density 1% low and 5% (45 cases); Young's modulus 18% low and 21% (29 cases); index 1% high and 3% (34 cases); dielectric constant κ 3% low and 37% (76 cases); Tauc gap 13% low and 23% (31 cases, and 1 with no value). Over amorphous materials of all sorts, they were 1% high and 2% for 50 bond lengths, and 1% high and 13% for 53 coordination numbers. No formation energy or thermal conductivity was compared. Those cases had ε∞ from VASP's finite field at one k-point, so the index and κ with our DFT code's ε∞ haven't been compared with measurements.", "properties": {"density": {"bar": "met", "least_change_taken_as_resolved": "12%"}, "Young's modulus": {"bar": "missed, with an error in a change of 21% (23% among films), against a bar of 11% and 64% for predicting no change", "least_change_taken_as_resolved": "26%"}, "refractive index": {"bar": "missed, with an error in a change of 4.1% among films, against a bar of 3.5% and 19% for predicting no change", "least_change_taken_as_resolved": "7%"}, "dielectric constant κ": {"bar": "missed, with an error in a change of 37% (45% among films), against a bar of 15% and 90% for predicting no change", "least_change_taken_as_resolved": "57%"}, "mean bond length": {"bar": "missed, with an error in a change of 2.7% among films, against a bar of 2% and 22% for predicting no change", "least_change_taken_as_resolved": "4%"}, "mean coordination number": {"bar": "missed, with an error in a change of 13% (15% among films), against a bar of 10% and 69% for predicting no change", "least_change_taken_as_resolved": "17%"}}}, "atoms_in_the_cell": {"Ga": 25, "In": 11, "O": 58, "Zn": 4}, "density_g_per_cm3": 5.969, "youngs_modulus_gpa": 111.48, "mean_coordination": 5.025, "mean_bond_length_angstrom": 2.009, "formation_energy_ev_per_atom": -1.903, "static_dielectric_constant": 16.111, "refractive_index": 2.036, "bulk_modulus_gpa": 111.74, "shear_modulus_gpa": 41.793, "electronic_dielectric_constant": 3.985, "hse06_gap_between_levels_at_gamma_ev": 2.942, "failures": [], "structure_from_the_learned_potential": {"cubic_cell_side_angstrom": 10.559, "positions_angstrom": {"Ga": [[8.074, 6.06, 5.393], [9.203, 8.183, 3.135], [0.797, 1.823, 5.329], [0.635, 9.774, 4.222], [10.269, 3.958, 1.078], [5.015, 3.29, 1.938], [2.748, 1.951, 8.524], [4.232, 7.729, 2.317], [8.524, 2.768, 7.112], [2.792, 4.331, 6.539], [7.944, 1.07, 1.251], [5.575, 0.291, 2.927], [3.245, 7.481, 7.842], [9.811, 6.707, 0.698], [2.255, 4.9, 2.53], [0.575, 1.729, 2.385], [10.516, 9.655, 1.048], [8.024, 3.733, 9.771], [5.508, 2.019, 9.684], [10.465, 0.812, 7.826], [2.06, 7.233, 0.407], [5.021, 4.94, 4.395], [0.249, 4.377, 4.965], [8.087, 10.465, 9.06], [6.77, 8.685, 0.625]], "In": [[5.409, 1.828, 6.402], [4.668, 5.742, 10.215], [5.737, 7.965, 4.994], [5.6, 9.245, 7.999], [2.693, 10.175, 10.369], [3.003, 10.068, 5.866], [1.459, 7.066, 5.462], [8.142, 2.859, 3.861], [7.69, 6.565, 8.686], [0.727, 5.11, 8.804], [7.205, 5.921, 1.973]], "O": [[9.888, 3.827, 9.843], [3.856, 8.88, 9.053], [3.808, 1.34, 9.913], [9.713, 6.779, 9.356], [0.091, 7.892, 1.904], [6.337, 0.54, 8.587], [0.86, 5.703, 0.417], [1.304, 3.428, 1.86], [4.454, 1.589, 2.227], [3.225, 6.099, 1.502], [3.211, 6.117, 6.434], [0.75, 0.108, 6.011], [1.591, 8.205, 7.25], [5.365, 3.028, 8.155], [3.756, 3.974, 3.212], [7.376, 2.278, 5.778], [5.531, 6.381, 8.407], [6.377, 4.211, 3.021], [8.596, 6.958, 6.861], [8.82, 1.567, 8.536], [6.363, 10.375, 1.092], [3.041, 8.632, 1.257], [10.075, 8.291, 4.864], [9.392, 2.32, 1.697], [8.222, 7.789, 1.371], [5.622, 7.203, 1.047], [8.936, 4.559, 4.916], [2.33, 3.716, 8.241], [7.246, 5.32, 10.423], [10.335, 2.454, 6.787], [7.109, 2.356, 0.089], [3.476, 1.155, 7.02], [4.285, 8.536, 6.477], [7.19, 8.631, 9.346], [4.595, 6.634, 3.795], [1.652, 0.959, 3.779], [9.214, 5.284, 1.827], [6.876, 9.192, 6.24], [2.193, 8.789, 4.403], [5.291, 9.052, 3.227], [7.859, 4.271, 7.969], [4.816, 3.781, 0.232], [1.945, 3.287, 5.238], [6.265, 5.774, 5.639], [7.771, 7.126, 3.843], [0.663, 5.303, 6.613], [1.163, 0.474, 1.143], [10.259, 2.636, 4.049], [7.221, 1.253, 2.98], [1.374, 0.776, 8.867], [0.995, 8.72, 10.211], [2.741, 6.392, 9.33], [4.645, 0.74, 4.728], [8.923, 10.367, 0.225], [9.458, 9.725, 7.913], [1.175, 5.607, 3.877], [4.539, 3.802, 5.811], [9.817, 10.054, 2.945]], "Zn": [[5.75, 4.743, 7.316], [0.153, 8.309, 8.503], [8.759, 8.823, 6.279], [3.356, 2.037, 3.872]]}}, "structure_relaxed_by_dft": {"cubic_cell_side_angstrom": 10.529, "positions_angstrom": {"Ga": [[8.058, 6.048, 5.393], [9.165, 8.167, 3.131], [0.809, 1.808, 5.325], [0.64, 9.741, 4.205], [10.24, 3.941, 1.074], [4.99, 3.285, 1.922], [2.743, 1.947, 8.51], [4.22, 7.715, 2.314], [8.513, 2.796, 7.073], [2.803, 4.311, 6.516], [7.912, 1.054, 1.255], [5.548, 0.291, 2.93], [3.244, 7.455, 7.812], [9.785, 6.679, 0.717], [2.23, 4.898, 2.482], [0.568, 1.71, 2.385], [10.478, 9.621, 1.037], [8.009, 3.708, 9.738], [5.486, 2.025, 9.665], [10.434, 0.819, 7.811], [2.04, 7.224, 0.409], [5.004, 4.924, 4.385], [0.252, 4.357, 4.941], [8.056, 10.444, 9.026], [6.745, 8.667, 0.62]], "In": [[5.411, 1.799, 6.401], [4.63, 5.735, 10.181], [5.731, 7.942, 4.986], [5.581, 9.21, 7.982], [2.681, 10.146, 10.345], [3.013, 10.047, 5.815], [1.454, 7.04, 5.437], [8.117, 2.853, 3.832], [7.674, 6.543, 8.671], [0.743, 5.105, 8.775], [7.172, 5.902, 1.972]], "O": [[9.878, 3.813, 9.797], [3.847, 8.84, 9.049], [3.797, 1.329, 9.905], [9.703, 6.743, 9.344], [0.11, 7.869, 1.917], [6.302, 0.553, 8.534], [0.87, 5.66, 0.467], [1.313, 3.389, 1.846], [4.427, 1.587, 2.216], [3.24, 6.09, 1.474], [3.223, 6.097, 6.395], [0.742, 0.093, 6.014], [1.591, 8.179, 7.214], [5.335, 3.029, 8.132], [3.734, 3.983, 3.19], [7.36, 2.27, 5.754], [5.499, 6.384, 8.385], [6.362, 4.188, 3.016], [8.585, 6.952, 6.859], [8.776, 1.593, 8.515], [6.319, 10.361, 1.067], [3.02, 8.63, 1.27], [10.054, 8.254, 4.852], [9.349, 2.312, 1.691], [8.205, 7.774, 1.37], [5.609, 7.182, 1.038], [8.906, 4.529, 4.927], [2.331, 3.713, 8.223], [7.243, 5.306, 10.4], [10.332, 2.475, 6.782], [7.08, 2.352, 0.105], [3.465, 1.143, 7.001], [4.278, 8.517, 6.457], [7.176, 8.606, 9.309], [4.576, 6.619, 3.788], [1.664, 0.932, 3.782], [9.178, 5.257, 1.856], [6.864, 9.186, 6.22], [2.204, 8.747, 4.373], [5.314, 9.015, 3.212], [7.823, 4.29, 7.94], [4.785, 3.775, 0.211], [1.955, 3.272, 5.206], [6.244, 5.764, 5.636], [7.733, 7.11, 3.841], [0.661, 5.29, 6.585], [1.161, 0.466, 1.143], [10.227, 2.604, 4.04], [7.209, 1.221, 2.997], [1.367, 0.776, 8.867], [0.983, 8.693, 10.172], [2.69, 6.363, 9.287], [4.63, 0.727, 4.714], [8.894, 10.333, 0.22], [9.43, 9.705, 7.895], [1.16, 5.599, 3.843], [4.535, 3.758, 5.78], [9.771, 10.042, 2.94]], "Zn": [[5.732, 4.734, 7.297], [0.15, 8.28, 8.459], [8.747, 8.818, 6.254], [3.348, 2.068, 3.873]]}}, "run_times": ["r²SCAN response to a field in our DFT code, 4 runs (98 to 101 atoms): 25 to 27 s each on one H100."]}